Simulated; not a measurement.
{"material": "ZnO with Sr on 4.17% of the cation sites, stress-free", "wanted": "its permittivity, stiffness and piezoelectric constants", "series": ["ZnO with 2 X on cation sites, in a cell of 48 formula units, stress-free: the element X changes", "ZnO with n Sr on cation sites, in a cell of 48 formula units, stress-free: the number n changes"], "method": "Plane-wave PAW DFT in our DFT code, at 0 K, in a neutral periodic cell of 48 formula units, Zn46Sr2O48, with a smooth cutoff centred at 570 eV (510 in HSE06). Structures were searched with the learned potential PET-MAD, and relaxed on the forces of r²SCAN+rVV10. The cations are in one fixed quasi-random arrangement. The cell's a and c are relaxed, and it keeps its hexagonal shape. Values in r²SCAN, PBEsol, LDA and HSE06 are each relaxed again in that functional, on its own lattice. Gaps are between the last filled and the first empty level on four k-points that include Γ, after a search for lower electronic states. Optical permittivities and Born charges are by perturbation theory, on k-points that our DFT code refines. The ions' harmonic response, the stiffness and the Berry phases are by finite differences on a shifted 2×2×2 k-mesh, and in HSE06 on those four points.", "definitions": "Permittivities are relative and at fixed strain, stiffnesses are at fixed field, and piezoelectric constants are the proper ones. All are those of one domain, with no part from moving walls, hopping defects or a change of phase. Axis 3 is c, from a cation to the anion that it bonds along c, and the tensors are averaged about it. d33f = e33/C33 and e31f = e31 − e33·C13/C33 are a clamped film's, kt² = e33²/(e33² + ε₀·ε33·C33), and the sound speed is the longitudinal one at open circuit. The effective polar frequency is that at which one vibration with all the Born charges' strength would give the ions' part of the permittivity. The shifts are means along axis 3, for a field or a strain along it, and linearity is tested only there. Coordinations are Hoppe's effective ones.", "known_errors": ["Mean errors of r²SCAN+rVV10 against measurements at room temperature, with marks that were set beforehand: undoped wurtzites' stiffness, 5% on 15 values (mark 10%); undoped wurtzites' piezoelectric constants, 17% on 6 values (mark 20%); undoped wurtzites' static permittivity, 8% on 5 values (mark 15%); d33 in wurtzite alloys other than AlScN, 57% on 4 values (mark 30%), which misses; their gain in d33, 37% on 6 changes with doping (mark 50%); wurtzites' optical permittivity, 12% on 11 values (mark 10%) and 37% on 5 changes with doping (mark 50%), which misses.", "For ZnO and its alloys alone, the sizes were off by these amounts: static permittivity +12 to +18% (2 values); constants e +9 to +43% (3 values); constants d +71 to +122% (2 values); stiffness −19 to +14% (5 values); optical permittivity +13 to +20% (7 values).", "Most alloys' measured values are films' or resonators', and laboratories differ by up to about half, so that error may not all be the method's. Strained films, GaN's piezoelectric constants and hosts other than AlN, GaN and ZnO weren't checked against measurements.", "Against denser k-meshes, in three alloys, the semilocal permittivities, stiffnesses and e33 moved by 0.2% at most, and the shears' e by under 2%.", "In 8 polar cells VASP, along our DFT code's patterns of shifts, differed on average by 12.6% in the ions' part of ε33, 1.2% in e33 and 0.3% in C33.", "In 12 nitride alloys, the standard deviation between two or three quasi-random arrangements was 0 to 8% in e33, 1 to 12% in d33f and 0 to 5% in ε33."], "phases": {"wurtzite": {"static_permittivity_33": {"r²SCAN+rVV10": 9.65, "r²SCAN": 9.78, "PBEsol": 10.86, "LDA": 10.15, "HSE06": 9.22}, "static_permittivity_11": {"r²SCAN+rVV10": 8.77, "r²SCAN": 8.86, "PBEsol": 9.92, "LDA": 9.32, "HSE06": 8.22}, "optical_permittivity_33": {"r²SCAN+rVV10": 4.38, "r²SCAN": 4.33, "PBEsol": 5.15, "LDA": 4.98, "HSE06": 3.76}, "optical_permittivity_11": {"r²SCAN+rVV10": 4.33, "r²SCAN": 4.28, "PBEsol": 5.1, "LDA": 4.92, "HSE06": 3.71}, "e33_C_per_m2": {"r²SCAN+rVV10": 1.36, "r²SCAN": 1.29, "PBEsol": 1.27, "LDA": 1.35, "HSE06": 1.19}, "e31_C_per_m2": {"r²SCAN+rVV10": -0.65, "r²SCAN": -0.62, "PBEsol": -0.62, "LDA": -0.66, "HSE06": -0.56}, "e15_C_per_m2": {"r²SCAN+rVV10": -0.53, "r²SCAN": -0.5, "PBEsol": -0.49, "LDA": -0.53, "HSE06": -0.44}, "d33_pm_per_V": {"r²SCAN+rVV10": 14.5, "r²SCAN": 13.3, "PBEsol": 13.4, "LDA": 13.4, "HSE06": 11.3}, "d31_pm_per_V": {"r²SCAN+rVV10": -7.1, "r²SCAN": -6.4, "PBEsol": -6.6, "LDA": -6.6, "HSE06": -5.4}, "d15_pm_per_V": {"r²SCAN+rVV10": -15.4, "r²SCAN": -13.9, "PBEsol": -14.3, "LDA": -14.8, "HSE06": -10.7}, "d33f_pm_per_V": {"r²SCAN+rVV10": 6.6, "r²SCAN": 6.33, "PBEsol": 6.37, "LDA": 6.12, "HSE06": 5.87}, "e31f_C_per_m2": {"r²SCAN+rVV10": -1.41, "r²SCAN": -1.31, "PBEsol": -1.3, "LDA": -1.4, "HSE06": -1.16}, "thickness_coupling_kt2_percent": {"r²SCAN+rVV10": 9.5, "r²SCAN": 8.6, "PBEsol": 7.8, "LDA": 8.4, "HSE06": 7.9}, "C33_GPa": {"r²SCAN+rVV10": 206, "r²SCAN": 204, "PBEsol": 200, "LDA": 220, "HSE06": 203}, "C11_GPa": {"r²SCAN+rVV10": 200, "r²SCAN": 199, "PBEsol": 193, "LDA": 210, "HSE06": 202}, "C12_GPa": {"r²SCAN+rVV10": 128, "r²SCAN": 123, "PBEsol": 119, "LDA": 133, "HSE06": 116}, "C13_GPa": {"r²SCAN+rVV10": 115, "r²SCAN": 110, "PBEsol": 107, "LDA": 120, "HSE06": 102}, "C44_GPa": {"r²SCAN+rVV10": 34, "r²SCAN": 36, "PBEsol": 34, "LDA": 36, "HSE06": 41}, "sound_speed_along_c_km_per_s": {"r²SCAN+rVV10": 6.31, "r²SCAN": 6.29, "PBEsol": 6.18, "LDA": 6.38, "HSE06": 6.28}, "gap_eV": {"r²SCAN+rVV10": 1.31, "r²SCAN": 1.35, "PBEsol": 0.83, "LDA": 0.91, "HSE06": 2.61}, "lattice_constants_A": {"r²SCAN+rVV10": [3.254, 5.223], "r²SCAN": [3.264, 5.239], "PBEsol": [3.257, 5.239], "LDA": [3.215, 5.178], "HSE06": [3.278, 5.25]}, "what_explains_them_in_r²SCAN+rVV10": {"c_over_a": 1.605, "mean_u": 0.3808, "least_and_most_buckling_of_a_column_A": [0.42, 0.66], "volume_per_cation_site_A3": 23.95, "density_g_per_cm3": 5.707, "by_element": {"Zn": {"coordination": 4.0, "bond_A": 1.97, "bader_charge_e": 1.28, "born_charge_11_33_e": [2.08, 2.13], "shift_against_O_pm_per_MV_per_cm": 0.32, "shift_against_O_pm_per_percent_of_strain": 1.3}, "Sr": {"coordination": 4.0, "bond_A": 2.331, "bader_charge_e": 1.55, "born_charge_11_33_e": [2.41, 2.48], "shift_against_O_pm_per_MV_per_cm": 0.42, "shift_against_O_pm_per_percent_of_strain": 3.62}, "O": {"coordination": 3.9, "bond_A": 1.973, "bader_charge_e": -1.3, "born_charge_11_33_e": [-2.09, -2.14]}}, "effective_polar_frequency_11_33_per_cm": [397, 372], "ions'_part_of_the_permittivity_33": {"linear": 5.27, "between fields of ±1 MV/cm": 5.27}, "with_the_ions_clamped": {"e33_C_per_m2": -0.66, "C33_GPa": 299}, "ions'_part_of_e33_C_per_m2": {"linear": 2.02, "between strains of ±0.5%": 2.02}}}}, "changes": {"from": "ZnO, stress-free", "the wurtzite phase's static permittivity along c": {"r²SCAN+rVV10": 0.13, "r²SCAN": 0.13, "PBEsol": 0.0, "LDA": 0.04, "HSE06": 0.18, "methods_agree_on_the_sign": "too close to tell"}, "the wurtzite phase's e33, in C/m²": {"r²SCAN+rVV10": 0.03, "r²SCAN": 0.03, "PBEsol": 0.02, "LDA": 0.03, "HSE06": 0.03, "methods_agree_on_the_sign": "yes"}, "the wurtzite phase's d33 with its plane clamped, in pm/V": {"r²SCAN+rVV10": 0.65, "r²SCAN": 0.62, "PBEsol": 0.62, "LDA": 0.61, "HSE06": 0.57, "methods_agree_on_the_sign": "yes"}, "the wurtzite phase's thickness coupling kt², in %": {"r²SCAN+rVV10": 0.9, "r²SCAN": 0.8, "PBEsol": 0.9, "LDA": 0.9, "HSE06": 0.8, "methods_agree_on_the_sign": "yes"}, "the wurtzite phase's C33, in GPa": {"r²SCAN+rVV10": -17, "r²SCAN": -17, "PBEsol": -17, "LDA": -19, "HSE06": -16, "methods_agree_on_the_sign": "yes"}}, "r²SCAN+rVV10_structure_of_the_wurtzite_phase": {"cell_A": [[9.762, 0.0, 0.0], [0.0, 11.272, 0.0], [0.0, 0.0, 10.446]], "fractional_positions": {"Zn": "0.9995 0.0023 0.9988; 0.1633 0.2529 0.9983; 0.0041 0.1687 0.2524; 0.1650 0.4213 0.2502; 0.9977 0.9988 0.5000; 0.1638 0.2607 0.5011; 0.0012 0.1666 0.7481; 0.1667 0.4183 0.7504; 0.9992 0.5000 0.0011; 0.1667 0.7465 0.9996; 0.0021 0.6674 0.2500; 0.1604 0.9120 0.2413; 0.9941 0.4986 0.5002; 0.1602 0.7430 0.4983; 0.0019 0.6645 0.7498; 0.1646 0.9142 0.7580; 0.3317 0.0012 0.0045; 0.5019 0.2502 0.9993; 0.3285 0.1763 0.2430; 0.4989 0.4099 0.2491; 0.5028 0.2588 0.4994; 0.3320 0.1694 0.7583; 0.4963 0.4151 0.7508; 0.3330 0.4998 0.0019; 0.4947 0.7499 0.9902; 0.3281 0.6672 0.2516; 0.5003 0.9193 0.2385; 0.3343 0.5004 0.4974; 0.5031 0.7443 0.5119; 0.3305 0.6649 0.7477; 0.5017 0.9188 0.7591; 0.6695 0.0025 0.9999; 0.8340 0.2479 0.0009; 0.6665 0.1656 0.2504; 0.8348 0.4083 0.2486; 0.6715 0.9963 0.4973; 0.8328 0.2451 0.4992; 0.6656 0.1666 0.7480; 0.8367 0.4122 0.7521; 0.6672 0.4945 0.9932; 0.8385 0.7539 0.9922; 0.8408 0.9237 0.2492; 0.6721 0.4930 0.5130; 0.8376 0.7530 0.5106; 0.6685 0.6653 0.7515; 0.8333 0.9206 0.7487", "Sr": "0.3367 0.0015 0.4908; 0.6657 0.6688 0.2539", "O": "0.0034 0.0072 0.1866; 0.1619 0.2573 0.1869; 0.0035 0.1664 0.4426; 0.1636 0.4250 0.4392; 0.0026 0.9999 0.6896; 0.1675 0.2513 0.6907; 0.0003 0.1674 0.9369; 0.1663 0.4187 0.9395; 0.9960 0.5006 0.1909; 0.1657 0.7463 0.1872; 0.9929 0.6625 0.4394; 0.1414 0.9012 0.4280; 0.9991 0.4987 0.6895; 0.1660 0.7505 0.6882; 0.0015 0.6642 0.9376; 0.1660 0.9149 0.9473; 0.3286 0.0054 0.1996; 0.5015 0.2457 0.1874; 0.3324 0.1995 0.4289; 0.5048 0.4241 0.4389; 0.3320 0.0007 0.7157; 0.4980 0.2489 0.6892; 0.3317 0.1686 0.9473; 0.4963 0.4155 0.9389; 0.3351 0.4999 0.1921; 0.4714 0.7608 0.1744; 0.3349 0.6687 0.4422; 0.5297 0.8954 0.4242; 0.3329 0.4992 0.6871; 0.4990 0.7518 0.7006; 0.3301 0.6632 0.9355; 0.5009 0.9206 0.9469; 0.6703 0.0005 0.1886; 0.8352 0.2431 0.1903; 0.6633 0.1645 0.4411; 0.8321 0.4110 0.4394; 0.6646 0.0000 0.6874; 0.8334 0.2474 0.6883; 0.6672 0.1678 0.9374; 0.8369 0.4133 0.9400; 0.6673 0.4742 0.1791; 0.8586 0.7657 0.1778; 0.6730 0.6609 0.4786; 0.8355 0.9146 0.4389; 0.6674 0.4956 0.7020; 0.8359 0.7521 0.6997; 0.6678 0.6661 0.9459; 0.8339 0.9211 0.9365"}}, "run_times": ["one phase's search with PET-MAD, and its r²SCAN+rVV10 relaxations in our DFT code, 2 runs (96 atoms): 84 to 520 s each on 8 vCPUs (AMD EPYC, Intel Xeon).", "r²SCAN+rVV10 relaxations and responses to fields and strains, for 1 phase, in our DFT code (96 atoms): 13,763 s on 16 vCPUs (Intel Xeon).", "the phases relaxed again in r²SCAN, in our DFT code, with steps from PET-MAD (96 atoms): 58 s on 8 vCPUs (AMD EPYC).", "r²SCAN relaxations and responses to fields and strains, for 1 phase, in our DFT code (96 atoms): 78 s on one H100.", "the phases relaxed again in PBEsol, in our DFT code, with steps from PET-MAD (96 atoms): 43 s on 8 vCPUs (AMD EPYC).", "PBEsol relaxations and responses to fields and strains, for 1 phase, in our DFT code (96 atoms): 8,074 s on 16 vCPUs (Intel Xeon).", "the phases relaxed again in LDA, in our DFT code, with steps from PET-MAD (96 atoms): 49 s on 8 vCPUs (AMD EPYC).", "LDA relaxations and responses to fields and strains, for 1 phase, in our DFT code (96 atoms): 3,103 s on 16 vCPUs (Intel Xeon).", "HSE06 relaxations and responses to fields and strains, for 1 phase, in our DFT code (96 atoms): 21,216 s on 16 vCPUs (Intel Xeon)."]}